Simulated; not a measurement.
{"material": "amorphous SiO₂/largely crystalline HfO₂ with an oxide layer of V, at 10.9×10¹⁴ cations/cm²", "family": "thinner and thicker dipole layers between amorphous silica and largely crystalline hafnia", "design": {"dopant": "V", "codopant": null, "share": 50, "cations": 12}, "added_cations_1e14_per_cm2": {"V": 10.88}, "method": "Learned potentials made this structure. NEP89 quenched the two films, and PET-MAD relaxed them, and then, with every mass set to 25 u, melted the middle of the stack at 5000 K, held it at 3200 K for 4.5 ps, cooled it to 1400 K in 9 ps and then to 100 K, and relaxed it. r²SCAN at 500 eV (PAW, Γ point, dipole correction) then relaxed it for up to 12 steps, towards 0.12 eV/Å. Atoms tagged 0 stayed where the potentials put them, and those tagged 2 moved as one body. The undoped stacks' and crystalline oxides' values were calculated beforehand in the DFT code, with the same PAW files. A threshold shift is the vacuum step of a blank, which is the same stack with a layer of HfO₂, less this stack's. Each film's order is measured by the strongest Bragg peak of its outermost 12 cations, which is 1 in a perfect crystal. With only that many atoms, even a glass has a sizeable peak by chance. They are mostly atoms that are held during the melt, so either film can be less ordered nearer the layer. A cell counts only if a chain of bonds to oxygen joins the silica to the hafnia. By our own rule, a bond is within 1.25 times the sum of two covalent radii, or 3.1 Å for Ag, Cd, Hg, Tl, Pb, Bi and Po. This test wasn't applied to the blank's cells, or to those of the check against measurements. The blank's layer has as many cations as this one. What HSE06 adds to the blank is taken from a blank with eight.", "check_against_measurements": "At this dose the method failed its check. With La, Al and Y, mean shifts from the blank were 0.37 V off, where predicting no shift gives 0.29, though the three came out in the measured order. From the stack with no layer, which wasn't the check's zero, they were 0.20 V off. The measured values were interpolated or scaled from other doses, and the other elements and quantities are unchecked at this one. No measured shift was compared for V.", "limits": "There is no silicon channel, gate metal or fixed charge, and the layer was put at the interface by hand. The potentials have no explicit long-range electrostatics. PET-MAD's energies favour large dipoles more than r²SCAN's do, so it probably exaggerates differences between layers. The slab's free faces can set its gap. The melt's height is fixed by an assumed volume for each oxide, which the added thickness mostly repeats.", "zero_of_the_shifts": "The blank only adds HfO₂ to HfO₂, which should shift nothing, yet its vacuum step lies 0.41 ± 0.05 V from that of the stack with no layer, for an unknown cause. So the zero of these shifts is unsure by about that much, and those from the blank were mostly more negative than the measured ones.", "threshold_shift_of_all_cells_V": {"mean": -0.652, "standard_error": 0.079, "cells": 111, "mean_from_the_stack_with_no_layer": -0.259}, "r2SCAN": {"vacuum_step_hafnia_less_silica_eV": -1.777, "slab_gap_eV": 2.074, "highest_filled_state_shares": {"Si": 0.03, "O": 0.95, "Hf": 0.0, "V": 0.02}, "lowest_empty_state_shares": {"Si": 0.0, "O": 0.25, "Hf": 0.01, "V": 0.74}, "threshold_shift_V": 0.114, "largest_force_left_eV_per_angstrom": 0.104, "dopants": {"V": {"effective_coordination_number": 3.94, "oxygen_bond_angstrom": 1.73, "share_of_its_oxygens_on_Si": 0.15, "share_of_its_oxygens_on_Hf": 0.41}}, "strongest_Bragg_peak_of_the_outermost": {"Hf": 1.0, "Si": 0.55}, "fewest_bonds_to_cut_to_part_the_films": 4, "Si_O_Si_bridges": 45, "oxygens_on_one_Si": 6, "O_O_bonds": 0}, "structure_from_the_learned_potentials": {"cell_angstrom": [10.5, 10.5, 32.0], "elements": "Si O O Si O O O O O O O O O O Si O O O O Si O Si O Si O O O Si O O Si O Si Si O O O O O Si O O Si Si Si Si Si O O O O O O Si Si O O O Si Si Si Si O O O O O O Si Si O O O O O Hf O O Hf Hf O O O Hf Hf O Hf O Hf O O Hf O O O O O O O O O O Hf Hf O Hf O Hf Hf Hf O O Hf O O O O O O O O Hf O O O O O O Hf O O Hf O Hf Hf O Hf O Hf Hf Hf O O O O O O V O O O V O O V O O O V O O O V O O O O V O O V O O V O V O O O V O O V O V O", "tags": "011000001100101101111111010100100110011011101011111001101100001100000110122221121212221222111222221221211121111121112211121121211222111122212122111111111111111111111111111111111111111111", "positions_angstrom": [[5.218, 5.362, 8.155], [1.554, 6.403, 11.685], [8.438, 4.183, 10.036], [4.324, 3.213, 6.266], [1.137, 1.319, 6.082], [6.629, 0.207, 6.284], [0.399, 10.289, 8.236], [4.559, 6.758, 7.596], [0.525, 4.366, 9.651], [3.241, 1.668, 12.754], [2.836, 3.386, 5.624], [2.194, 7.564, 6.812], [0.83, 8.418, 10.207], [7.838, 1.337, 8.402], [1.022, 2.85, 9.403], [9.714, 6.451, 10.287], [4.456, 1.588, 6.395], [9.123, 9.854, 9.717], [6.653, 6.501, 11.534], [9.675, 1.796, 13.181], [5.301, 5.315, 9.716], [4.531, 9.689, 9.637], [3.951, 10.469, 10.937], [7.87, 3.211, 11.235], [0.028, 6.51, 5.664], [8.084, 9.103, 14.156], [10.154, 7.907, 7.817], [0.28, 7.277, 11.237], [5.563, 3.87, 5.39], [4.366, 4.037, 7.689], [2.072, 2.636, 12.24], [4.326, 9.26, 6.444], [7.028, 4.199, 6.092], [9.618, 5.092, 9.365], [10.052, 8.094, 12.46], [3.38, 8.829, 8.808], [7.637, 2.713, 6.3], [5.551, 8.601, 10.321], [6.989, 0.818, 15.06], [1.472, 2.885, 6.361], [4.227, 5.537, 12.003], [7.736, 8.931, 11.634], [6.366, 8.092, 11.648], [0.607, 7.782, 6.494], [2.715, 5.67, 12.589], [0.201, 0.11, 6.615], [8.881, 9.224, 12.736], [6.42, 3.865, 11.622], [0.704, 2.08, 12.859], [8.804, 3.044, 12.565], [8.39, 4.939, 17.659], [1.792, 2.91, 7.952], [9.182, 0.542, 6.303], [5.648, 5.265, 11.278], [8.825, 0.978, 9.624], [9.522, 5.233, 7.713], [7.873, 1.643, 10.776], [2.053, 2.542, 10.608], [10.381, 8.952, 9.049], [7.81, 1.194, 6.8], [5.103, 0.162, 6.836], [3.623, 8.076, 7.383], [10.204, 1.885, 9.54], [9.408, 0.267, 12.665], [5.194, 0.178, 8.444], [0.514, 9.245, 5.78], [6.644, 5.122, 7.387], [0.252, 3.848, 5.888], [9.777, 5.136, 6.126], [3.825, 0.173, 12.574], [2.242, 4.144, 12.795], [8.309, 4.967, 5.404], [1.548, 9.519, 17.576], [5.39, 8.463, 24.785], [5.391, 5.744, 24.601], [1.893, 6.998, 26.182], [1.892, 5.745, 24.601], [8.811, 9.747, 21.0], [7.042, 8.7, 21.227], [5.388, 1.743, 26.174], [7.215, 9.939, 22.966], [3.638, 0.45, 26.539], [3.676, 7.103, 22.739], [7.139, 9.58, 25.071], [0.14, 4.336, 25.088], [1.887, 3.218, 24.792], [3.674, 8.597, 21.259], [7.136, 2.89, 26.608], [8.887, 1.743, 26.177], [8.889, 3.221, 24.796], [5.343, 7.462, 20.881], [0.158, 3.385, 21.278], [7.068, 4.636, 22.975], [7.139, 8.145, 26.605], [1.883, 0.494, 24.587], [8.894, 5.749, 24.607], [8.886, 0.496, 24.588], [1.892, 8.465, 24.784], [7.128, 7.21, 22.693], [0.137, 2.889, 26.61], [5.388, 0.492, 24.587], [3.71, 5.919, 19.492], [3.639, 4.333, 25.081], [1.806, 0.731, 22.443], [1.825, 2.2, 20.942], [5.428, 6.019, 22.476], [3.641, 8.146, 26.603], [1.887, 6.102, 22.495], [3.537, 3.252, 21.216], [9.066, 6.548, 18.808], [9.421, 1.733, 20.701], [3.613, 1.749, 22.635], [5.39, 6.996, 26.183], [8.165, 1.716, 17.408], [7.451, 2.859, 19.673], [3.251, 9.73, 22.854], [7.136, 0.448, 26.544], [3.643, 5.701, 26.556], [7.44, 2.004, 22.428], [0.064, 7.109, 22.621], [1.796, 6.789, 17.677], [3.64, 9.581, 25.067], [10.141, 3.232, 18.919], [3.755, 4.578, 22.834], [7.141, 5.702, 26.561], [1.944, 4.704, 20.964], [8.891, 8.467, 24.793], [7.012, 6.731, 19.053], [8.822, 5.951, 22.501], [5.39, 3.217, 24.789], [0.148, 5.702, 26.564], [1.886, 1.743, 26.175], [5.374, 9.993, 21.324], [5.6, 0.982, 22.574], [8.979, 0.667, 22.466], [1.442, 10.121, 20.543], [0.141, 9.583, 25.069], [0.135, 0.448, 26.544], [8.893, 7.0, 26.189], [0.016, 8.495, 21.072], [7.139, 4.335, 25.086], [10.097, 0.567, 18.552], [3.637, 2.89, 26.605], [0.144, 8.146, 26.603], [2.795, 6.608, 13.914], [7.097, 6.204, 15.689], [1.909, 7.562, 20.968], [1.202, 0.122, 18.783], [0.194, 4.63, 22.92], [9.436, 1.895, 14.799], [2.039, 4.223, 18.233], [5.354, 6.307, 18.763], [4.936, 7.589, 17.755], [3.857, 9.35, 19.271], [0.681, 7.912, 17.131], [0.128, 1.95, 22.796], [7.131, 3.474, 15.519], [5.475, 2.618, 21.388], [5.112, 9.421, 18.151], [5.199, 0.162, 13.428], [5.958, 4.903, 20.766], [8.779, 4.388, 21.178], [9.054, 2.062, 19.002], [0.197, 5.652, 19.537], [2.123, 1.432, 18.244], [6.483, 9.4, 19.061], [0.979, 8.287, 15.384], [1.957, 5.531, 19.084], [4.85, 0.563, 17.526], [2.774, 9.526, 13.172], [3.816, 1.999, 17.858], [9.708, 7.13, 16.921], [5.713, 8.258, 13.143], [7.063, 4.916, 16.595], [3.873, 2.914, 16.576], [6.322, 9.508, 14.33], [0.185, 9.822, 22.848], [3.523, 8.607, 15.606], [5.92, 9.108, 15.825], [2.508, 8.292, 14.457], [10.341, 8.251, 18.973], [4.154, 2.865, 19.288], [7.012, 3.571, 21.164], [8.791, 7.235, 20.81], [7.94, 1.952, 15.72], [5.581, 5.007, 17.662]]}, "structure_after_r2SCAN": {"cell_angstrom": [10.5, 10.5, 32.0], "elements": "Si O O Si O O O O O O O O O O Si O O O O Si O Si O Si O O O Si O O Si O Si Si O O O O O Si O O Si Si Si Si Si O O O O O O Si Si O O O Si Si Si Si O O O O O O Si Si O O O O O Hf O O Hf Hf O O O Hf Hf O Hf O Hf O O Hf O O O O O O O O O O Hf Hf O Hf O Hf Hf Hf O O Hf O O O O O O O O Hf O O O O O O Hf O O Hf O Hf Hf O Hf O Hf Hf Hf O O O O O O V O O O V O O V O O O V O O O V O O O O V O O V O O V O V O O O V O O V O V O", "tags": "011000001100101101111111010100100110011011101011111001101100001100000110122221121212221222111222221221211121111121112211121121211222111122212122111111111111111111111111111111111111111111", "positions_angstrom": [[5.218, 5.362, 8.155], [1.586, 6.399, 11.663], [8.429, 4.169, 9.989], [4.324, 3.213, 6.266], [1.137, 1.319, 6.082], [6.629, 0.207, 6.284], [0.399, 10.289, 8.236], [4.559, 6.758, 7.596], [0.524, 4.356, 9.651], [3.319, 1.712, 12.732], [2.836, 3.386, 5.624], [2.194, 7.564, 6.812], [0.847, 8.404, 10.186], [7.838, 1.337, 8.402], [1.03, 2.845, 9.402], [9.724, 6.432, 10.279], [4.456, 1.588, 6.395], [9.126, 9.845, 9.718], [6.675, 6.488, 11.496], [9.742, 1.777, 13.098], [5.31, 5.294, 9.714], [4.531, 9.696, 9.605], [3.94, 10.552, 10.836], [7.89, 3.198, 11.196], [0.028, 6.51, 5.664], [8.099, 9.097, 14.094], [10.154, 7.907, 7.817], [0.302, 7.256, 11.206], [5.563, 3.87, 5.39], [4.366, 4.037, 7.689], [2.12, 2.648, 12.221], [4.326, 9.26, 6.444], [7.028, 4.199, 6.092], [9.622, 5.078, 9.35], [10.061, 8.074, 12.417], [3.38, 8.829, 8.808], [7.637, 2.713, 6.3], [5.526, 8.609, 10.327], [6.988, 0.847, 14.73], [1.472, 2.885, 6.361], [4.249, 5.514, 11.994], [7.738, 8.923, 11.599], [6.376, 8.072, 11.606], [0.607, 7.782, 6.494], [2.742, 5.672, 12.577], [0.201, 0.11, 6.615], [8.909, 9.213, 12.676], [6.457, 3.858, 11.631], [0.785, 2.016, 12.838], [8.908, 3.039, 12.466], [8.346, 5.046, 17.165], [1.792, 2.91, 7.952], [9.182, 0.542, 6.303], [5.67, 5.244, 11.27], [8.829, 0.972, 9.617], [9.522, 5.233, 7.713], [7.858, 1.624, 10.765], [2.08, 2.559, 10.595], [10.381, 8.952, 9.049], [7.81, 1.194, 6.8], [5.103, 0.162, 6.836], [3.623, 8.076, 7.383], [10.214, 1.874, 9.56], [9.444, 0.251, 12.592], [5.194, 0.178, 8.444], [0.514, 9.245, 5.78], [6.644, 5.122, 7.387], [0.252, 3.848, 5.888], [9.777, 5.136, 6.126], [3.848, 0.213, 12.456], [2.244, 4.153, 12.798], [8.309, 4.967, 5.404], [1.486, 9.609, 17.169], [5.281, 8.581, 24.304], [5.282, 5.862, 24.119], [1.785, 7.117, 25.701], [1.784, 5.863, 24.119], [8.71, 9.855, 20.525], [6.952, 8.787, 20.722], [5.279, 1.861, 25.693], [7.098, 10.043, 22.479], [3.53, 0.568, 26.057], [3.578, 7.24, 22.261], [7.03, 9.699, 24.59], [0.032, 4.454, 24.607], [1.779, 3.336, 24.311], [3.567, 8.718, 20.751], [7.028, 3.008, 26.127], [8.778, 1.861, 25.695], [8.781, 3.34, 24.314], [5.218, 7.541, 20.378], [0.052, 3.513, 20.816], [6.956, 4.739, 22.49], [7.03, 8.263, 26.123], [1.775, 0.613, 24.106], [8.785, 5.868, 24.126], [8.778, 0.614, 24.106], [1.783, 8.583, 24.303], [7.016, 7.312, 22.196], [0.029, 3.008, 26.128], [5.28, 0.61, 24.105], [3.589, 5.906, 19.022], [3.531, 4.451, 24.6], [1.71, 0.865, 21.966], [1.715, 2.313, 20.45], [5.31, 6.135, 21.998], [3.533, 8.265, 26.122], [1.8, 6.219, 22.024], [3.432, 3.377, 20.723], [8.992, 6.626, 18.355], [9.333, 1.839, 20.264], [3.494, 1.884, 22.162], [5.282, 7.115, 25.702], [7.941, 1.772, 17.114], [7.36, 2.965, 19.279], [3.184, 9.866, 22.365], [7.028, 0.567, 26.062], [3.534, 5.82, 26.074], [7.32, 2.101, 21.953], [-0.021, 7.228, 22.177], [1.676, 6.86, 17.238], [3.532, 9.7, 24.586], [10.016, 3.338, 18.432], [3.632, 4.707, 22.355], [7.032, 5.82, 26.08], [1.824, 4.804, 20.503], [8.782, 8.586, 24.312], [6.986, 6.789, 18.686], [8.73, 6.067, 22.027], [5.282, 3.335, 24.308], [0.039, 5.821, 26.083], [1.778, 1.861, 25.694], [5.279, 10.09, 20.806], [5.463, 1.058, 22.086], [8.864, 0.769, 22.0], [1.414, 10.225, 20.079], [0.033, 9.702, 24.588], [0.026, 0.566, 26.063], [8.784, 7.118, 25.708], [-0.066, 8.605, 20.628], [7.031, 4.454, 24.605], [10.055, 0.683, 18.106], [3.529, 3.009, 26.123], [0.036, 8.264, 26.122], [2.849, 6.638, 13.88], [6.919, 6.288, 15.273], [1.812, 7.654, 20.49], [1.179, 0.251, 18.331], [0.092, 4.751, 22.446], [9.455, 1.903, 14.708], [1.912, 4.268, 17.76], [5.315, 6.315, 18.442], [4.906, 7.563, 17.427], [3.784, 9.387, 18.744], [0.562, 8.015, 16.756], [0.025, 2.067, 22.336], [7.085, 3.537, 15.088], [5.352, 2.721, 20.955], [5.084, 9.474, 17.654], [5.25, 0.122, 13.244], [5.789, 5.002, 20.294], [8.676, 4.499, 20.723], [8.982, 2.131, 18.574], [0.094, 5.714, 19.082], [2.12, 1.52, 17.748], [6.435, 9.434, 18.594], [0.94, 8.424, 15.014], [1.861, 5.579, 18.616], [4.858, 0.676, 17.154], [2.806, 9.544, 12.998], [3.816, 2.103, 17.385], [9.571, 7.291, 16.475], [5.736, 8.221, 13.114], [6.974, 4.987, 16.163], [3.922, 3.006, 16.094], [6.348, 9.518, 14.207], [0.085, 9.94, 22.364], [3.477, 8.783, 15.497], [5.927, 9.179, 15.734], [2.544, 8.357, 14.299], [10.273, 8.342, 18.534], [4.088, 2.971, 18.824], [6.888, 3.661, 20.737], [8.738, 7.351, 20.371], [7.859, 2.023, 15.423], [5.593, 5.007, 17.339]]}, "notes_on_the_results": {"note": "This is one small cell. Its step scatters from cell to cell by 0.6 to 1.2 V, depending on the layer, so only the mean of many is a prediction. A state's shares are as the DFT code divides it among the atoms, and another division would give other shares. In 27 of the 111 cells in the mean, cutting 3 bonds or fewer would part the two films. The other 84 have a mean shift of −0.61 ± 0.08 V."}, "run_times": ["melt and quench of 2 cells with the learned potential PET-MAD, 64 runs (186 atoms): 2,496 to 8,073 s each on 4 vCPUs (AMD EPYC, Intel Xeon).", "r²SCAN relaxation, 127 runs (186 atoms): 136 to 1,476 s each on 16 vCPUs (AMD EPYC, Intel Xeon).", "HSE06 single point, 4 runs (186 atoms): 783 to 1,793 s each on 16 vCPUs (AMD EPYC, Intel Xeon)."]}